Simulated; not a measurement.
{"formula": "Cs2In2(Te4O10)(TeO3)2", "space_group": "P-1", "property": "electric field gradients and quadrupole couplings", "method": {"name": "r²SCAN", "program": "dft", "known_error": "In our tests on 74 crystals, 83 quadrupole couplings of various elements lay typically 10% from the measured ones, and within 25% four times in five, though small ones can be far off."}, "notes": ["The gradients are for atoms at rest. Vzz is the tensor's principal value of largest size. A coupling is the size of eQVzz/h, for the isotope's tabulated quadrupole moment Q (Stone, IAEA, INDC(NDS)-0833, 2021). A site's number counts its element's sites in the structure's order.", "Spin–orbit coupling is left out, which can move the gradients at and beside In and Te. In our tests it moved some heavy elements' by next to nothing, and Bi's in Bi₂Se₃ by over half.", "The remaining notes are on the crystal's structure and ground state.", "The gap in r²SCAN is typically 20 to 30% too narrow, by our tests."], "caution": "Some of these results are doubtful; see the notes after them.", "structure": {"cell": {"a": 5.831, "b": 7.849, "c": 11.349, "alpha": 79.27, "beta": 89.44, "gamma": 70.03}, "sites": [["Cs", "2i", 0.1743, 0.6128, 0.3385], ["In", "1a", 0, 0, 0], ["In", "1f", 0.5, 0, 0.5], ["Te", "2i", 0.0721, 0.8276, 0.6524], ["Te", "2i", 0.2191, 0.5136, 0.9206], ["Te", "2i", 0.4856, 0.0227, 0.1655], ["O", "2i", 0.1108, 0.4708, 0.1016], ["O", "2i", 0.1683, 0.222, 0.4278], ["O", "2i", 0.1724, 0.7611, 0.9194], ["O", "2i", 0.2278, 0.5778, 0.7341], ["O", "2i", 0.2413, 0.127, 0.9025], ["O", "2i", 0.2761, 0.8928, 0.1477], ["O", "2i", 0.2884, 0.8168, 0.5296], ["O", "2i", 0.4076, 0.0775, 0.6733]], "relaxed_in": "r²SCAN", "starting_structure": "a measured one from the Crystallography Open Database"}, "values": {"sites": {"Cs": {"Vzz_1e21_V_per_m2": 5.52, "asymmetry": 1.0, "isotope": "133Cs", "quadrupole_coupling_size_MHz": 0.458, "highest_NQR_line_MHz": 0.088}, "In1": {"Vzz_1e21_V_per_m2": -4.41, "asymmetry": 0.9, "Vzz_axis": "at 35° to its shortest bond (to O)", "isotope": "115In", "quadrupole_coupling_size_MHz": 82.3, "highest_NQR_line_MHz": 12.8}, "In2": {"Vzz_1e21_V_per_m2": 3.6, "asymmetry": 0.97, "Vzz_axis": "at 70° to its shortest bond (to O)", "isotope": "115In", "quadrupole_coupling_size_MHz": 67.1, "highest_NQR_line_MHz": 10.3}, "Te1": {"Vzz_1e21_V_per_m2": -43.8, "asymmetry": 0.27}, "Te2": {"Vzz_1e21_V_per_m2": -51.9, "asymmetry": 0.52}, "Te3": {"Vzz_1e21_V_per_m2": -41.3, "asymmetry": 0.04}, "O1": {"Vzz_1e21_V_per_m2": 11.3, "asymmetry": 0.54, "isotope": "17O", "quadrupole_coupling_size_MHz": 6.98, "highest_NQR_line_MHz": 1.99}, "O2": {"Vzz_1e21_V_per_m2": 10.6, "asymmetry": 0.32, "isotope": "17O", "quadrupole_coupling_size_MHz": 6.56, "highest_NQR_line_MHz": 1.93}, "O3": {"Vzz_1e21_V_per_m2": 12.2, "asymmetry": 0.12, "isotope": "17O", "quadrupole_coupling_size_MHz": 7.58, "highest_NQR_line_MHz": 2.27}, "O4": {"Vzz_1e21_V_per_m2": 11.2, "asymmetry": 0.55, "isotope": "17O", "quadrupole_coupling_size_MHz": 6.95, "highest_NQR_line_MHz": 1.98}, "O5": {"Vzz_1e21_V_per_m2": 10.1, "asymmetry": 0.43, "isotope": "17O", "quadrupole_coupling_size_MHz": 6.25, "highest_NQR_line_MHz": 1.81}, "O6": {"Vzz_1e21_V_per_m2": 10.5, "asymmetry": 0.36, "isotope": "17O", "quadrupole_coupling_size_MHz": 6.51, "highest_NQR_line_MHz": 1.91}, "O7": {"Vzz_1e21_V_per_m2": 10.7, "asymmetry": 0.17, "isotope": "17O", "quadrupole_coupling_size_MHz": 6.6, "highest_NQR_line_MHz": 1.97}, "O8": {"Vzz_1e21_V_per_m2": 11.1, "asymmetry": 0.17, "isotope": "17O", "quadrupole_coupling_size_MHz": 6.88, "highest_NQR_line_MHz": 2.05}}}, "ground_state": {"method": "r²SCAN", "program": "dft", "energy_above_hull_meV_per_atom": 0, "magnetic_order": "none"}, "notes_on_the_results": {"notes": ["By Löwdin's projections, In1's p orbital along the axis of Vzz holds 0.43 electrons, and the two across it 0.40 each on average; In2's p orbital along the axis of Vzz holds 0.38 electrons, and the two across it 0.42 each on average. These counts move charge from anions to cations, so they compare only between sites with like neighbours, and to about 0.03 electron. In our tests an imbalance of under 0.2 electron followed the gradient poorly.", "Where the asymmetry is near 1, Vzz's sign and axis say little."]}, "run_times": {"this_property": ["r²SCAN single point with electric field gradients (26 atoms, 100 k-points): 31 s on 16 vCPUs (AMD EPYC).", "r²SCAN single point (26 atoms, 100 k-points): 34 s on 16 vCPUs (AMD EPYC).", "Together these used 17 vCPU-minutes."]}}